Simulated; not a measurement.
{"material": "amorphous La₃₈Nb₃₄Hf₂₈ oxide", "family": "amorphous high-κ oxides", "design": {"base": "Hf", "second": "La", "second_percent": 38, "third": "Nb", "third_percent": 34, "fourth": null, "fourth_percent": 0, "nitrogen": 0}, "nominal_atomic_percent": {"Hf": 9.4, "La": 12.75, "Nb": 11.41, "O": 66.44}, "method": "One cell of this glass, which learned potentials quenched from the melt and DFT then relaxed. One cell's values scatter about the glass's. Springs kept the hot anions from pairing. So fast a quench leaves more disorder than a real glass has, and the composition may really crystallise or unmix. VASP then calculated the cells in r²SCAN+rVV10 at one k-point, without spin. A learned potential proposes how the ions follow a strain or a field, and directions in which it slides are pinned. That can leave one cell's modulus a fifth too high. The moduli are Voigt's averages, an upper bound. Neighbours are counted within 1.32 times the cation's usual distance to its three nearest anions, and their means are over the cations. The mean bond length averages each kind of bond's median. The formation energy is from the elements' crystals and molecules, with no correction. The electrons' responses are plain r²SCAN's. The spectrum is of independent electrons on a finer mesh, with the empty bands raised by HSE06's shift. Tauc's line is fitted where α is 30,000 to 200,000 per cm, and no gap is given where it ends well below the cells' lowest transitions. The index is at 633 nm, from ε∞ in a finite field, with that spectrum's dispersion.", "check_against_measurements": {"summary": "Against measurements on dense films and bulk glasses of oxides and oxynitrides, this method's mean error, and its root-mean-square error in a change, were: density 1% low and 5% (45 cases); Young's modulus 18% low and 21% (29 cases); index 1% high and 3% (34 cases); dielectric constant κ 3% low and 37% (76 cases); Tauc gap 13% low and 23% (31 cases, and 1 with no value). Over amorphous materials of all sorts, they were 1% high and 2% for 50 bond lengths, and 1% high and 13% for 53 coordination numbers. No formation energy or thermal conductivity was compared.", "properties": {"density": {"bar": "met", "least_change_taken_as_resolved": "12%"}, "Young's modulus": {"bar": "missed, with an error in a change of 21% (23% among films), against a bar of 11% and 64% for predicting no change", "least_change_taken_as_resolved": "26%"}, "refractive index": {"bar": "missed, with an error in a change of 4.1% among films, against a bar of 3.5% and 19% for predicting no change", "least_change_taken_as_resolved": "7%"}, "dielectric constant κ": {"bar": "missed, with an error in a change of 37% (45% among films), against a bar of 15% and 90% for predicting no change", "least_change_taken_as_resolved": "57%"}, "Tauc gap": {"bar": "missed, with an error in a change of 23%, against a bar of 9% and 39% for predicting no change", "least_change_taken_as_resolved": "26%"}, "mean bond length": {"bar": "missed, with an error in a change of 2.7% among films, against a bar of 2% and 22% for predicting no change", "least_change_taken_as_resolved": "4%"}, "mean coordination number": {"bar": "missed, with an error in a change of 13% (15% among films), against a bar of 10% and 69% for predicting no change", "least_change_taken_as_resolved": "17%"}}}, "known_limit": "In the comparison with measurements, five of nine films with much La or Zr had a calculated κ of 1.6 to 1.8 times the measured one, though two of LaLuO₃ had a third too little. So a rise in κ that comes from adding either may not be real.", "atoms_in_the_cell": {"Hf": 9, "La": 12, "Nb": 12, "O": 66}, "density_g_per_cm3": 6.63, "youngs_modulus_gpa": 103.248, "mean_coordination": 6.636, "mean_bond_length_angstrom": 2.248, "formation_energy_ev_per_atom": -3.453, "bulk_modulus_gpa": 95.3, "shear_modulus_gpa": 39.126, "failures": [], "structure_from_the_learned_potential": {"cubic_cell_side_angstrom": 11.138, "positions_angstrom": {"Hf": [[8.148, 2.293, 1.044], [2.85, 3.589, 1.375], [8.394, 1.823, 8.411], [8.309, 6.441, 4.4], [10.802, 4.344, 6.59], [6.001, 4.184, 2.835], [10.439, 3.481, 3.144], [1.338, 0.813, 2.498], [1.52, 6.874, 0.672]], "La": [[3.087, 5.072, 8.421], [2.483, 0.784, 10.427], [7.885, 9.622, 7.05], [10.06, 10.674, 11.036], [0.234, 7.659, 6.044], [7.35, 5.138, 7.439], [3.148, 5.334, 4.491], [7.236, 9.858, 2.637], [3.659, 9.921, 4.97], [9.076, 6.049, 1.195], [6.065, 10.779, 10.463], [10.996, 3.398, 10.182]], "Nb": [[2.507, 8.435, 9.146], [10.279, 7.252, 9.284], [11.076, 9.037, 3.004], [7.062, 7.45, 9.97], [9.473, 0.852, 4.833], [4.73, 1.164, 2.773], [2.338, 2.147, 6.59], [0.055, 10.678, 7.665], [5.038, 7.518, 1.686], [5.21, 1.629, 7.758], [6.147, 4.375, 10.674], [5.098, 7.386, 6.538]], "O": [[6.421, 2.174, 2.367], [7.731, 5.393, 10.02], [7.234, 9.202, 9.249], [2.625, 6.685, 10.07], [5.973, 7.022, 8.459], [9.835, 3.587, 1.132], [2.978, 0.53, 3.642], [10.566, 3.003, 5.12], [11.012, 5.946, 10.775], [2.193, 3.371, 10.622], [3.577, 9.702, 9.888], [0.083, 6.063, 8.147], [9.48, 3.581, 8.118], [9.727, 5.31, 3.34], [1.143, 2.918, 2.58], [6.298, 8.666, 0.467], [3.28, 7.804, 1.242], [5.235, 4.534, 9.127], [9.564, 9.754, 2.103], [9.286, 1.851, 10.326], [9.366, 5.665, 6.086], [3.776, 2.999, 7.626], [4.177, 3.251, 3.191], [5.152, 11.096, 1.443], [8.994, 7.827, 10.748], [2.046, 5.369, 1.844], [8.834, 1.52, 6.448], [7.065, 4.78, 4.374], [6.725, 0.419, 8.136], [3.345, 7.461, 7.758], [9.066, 1.981, 3.113], [5.861, 6.378, 0.115], [3.988, 0.805, 6.54], [7.364, 4.31, 1.359], [4.887, 5.928, 2.763], [6.9, 2.594, 10.497], [10.379, 8.803, 8.097], [3.866, 7.548, 5.124], [4.635, 5.448, 6.453], [5.179, 8.742, 3.039], [1.139, 10.002, 1.845], [1.143, 5.521, 5.717], [1.172, 0.66, 6.482], [9.362, 11.1, 8.502], [5.48, 0.155, 4.092], [1.61, 9.436, 7.702], [4.74, 4.038, 0.787], [7.928, 0.263, 0.772], [5.387, 9.271, 6.604], [0.779, 8.438, 10.199], [1.193, 3.316, 7.684], [2.384, 3.087, 5.119], [7.61, 7.243, 2.702], [0.086, 7.472, 1.974], [3.091, 1.54, 1.37], [0.604, 0.636, 9.119], [9.79, 8.036, 4.388], [0.486, 1.083, 0.62], [6.68, 2.845, 7.535], [8.597, 7.049, 8.407], [4.576, 1.265, 9.448], [6.957, 7.181, 5.876], [10.165, 10.43, 6.075], [11.063, 0.298, 3.818], [1.272, 8.907, 4.428], [8.112, 10.809, 4.609]]}}, "structure_relaxed_by_dft": {"cubic_cell_side_angstrom": 11.089, "positions_angstrom": {"Hf": [[8.142, 2.271, 1.045], [2.854, 3.578, 1.347], [8.333, 1.814, 8.413], [8.268, 6.437, 4.382], [10.739, 4.324, 6.572], [6.002, 4.159, 2.837], [10.397, 3.486, 3.11], [1.318, 0.82, 2.464], [1.527, 6.854, 0.687]], "La": [[3.046, 5.031, 8.363], [2.477, 0.716, 10.38], [7.85, 9.539, 7.02], [10.006, 10.573, 11.005], [0.221, 7.626, 6.035], [7.275, 5.1, 7.354], [3.114, 5.302, 4.44], [7.194, 9.86, 2.641], [3.616, 9.867, 4.936], [9.036, 6.025, 1.181], [6.022, 10.763, 10.426], [10.987, 3.321, 10.114]], "Nb": [[2.512, 8.394, 9.106], [10.232, 7.212, 9.252], [11.025, 9.027, 3.006], [7.023, 7.422, 9.921], [9.478, 0.86, 4.84], [4.694, 1.177, 2.782], [2.299, 2.126, 6.539], [0.03, 10.663, 7.641], [5.052, 7.495, 1.709], [5.169, 1.592, 7.675], [6.14, 4.34, 10.62], [5.054, 7.354, 6.499]], "O": [[6.408, 2.15, 2.363], [7.721, 5.365, 9.97], [7.204, 9.186, 9.228], [2.619, 6.652, 10.028], [5.912, 7.011, 8.432], [9.813, 3.591, 1.113], [2.936, 0.551, 3.635], [10.485, 2.977, 5.085], [10.977, 5.931, 10.733], [2.225, 3.383, 10.547], [3.609, 9.637, 9.865], [0.07, 6.011, 8.103], [9.434, 3.554, 8.082], [9.689, 5.313, 3.327], [1.148, 2.913, 2.569], [6.265, 8.633, 0.477], [3.288, 7.774, 1.25], [5.2, 4.508, 9.092], [9.494, 9.664, 2.075], [9.248, 1.806, 10.298], [9.325, 5.658, 6.059], [3.796, 2.992, 7.501], [4.167, 3.236, 3.191], [5.111, 11.033, 1.469], [8.959, 7.813, 10.704], [2.066, 5.353, 1.871], [8.875, 1.475, 6.486], [7.056, 4.74, 4.399], [6.693, 0.415, 8.083], [3.295, 7.413, 7.687], [9.065, 1.954, 3.059], [5.878, 6.332, 0.137], [3.875, 0.738, 6.532], [7.356, 4.268, 1.356], [4.885, 5.893, 2.768], [6.886, 2.55, 10.419], [10.35, 8.758, 8.087], [3.81, 7.499, 5.101], [4.695, 5.413, 6.412], [5.152, 8.709, 3.081], [1.124, 9.964, 1.785], [1.133, 5.497, 5.693], [1.043, 0.713, 6.39], [9.327, 11.017, 8.509], [5.446, 0.197, 4.122], [1.609, 9.451, 7.697], [4.753, 4.007, 0.808], [7.877, 0.244, 0.779], [5.351, 9.235, 6.579], [0.786, 8.423, 10.168], [1.204, 3.347, 7.655], [2.346, 3.075, 5.073], [7.526, 7.198, 2.681], [0.094, 7.449, 1.982], [3.074, 1.533, 1.358], [0.641, 0.766, 9.014], [9.725, 8.025, 4.378], [0.477, 1.108, 0.587], [6.65, 2.827, 7.492], [8.539, 7.033, 8.357], [4.531, 1.274, 9.373], [6.934, 7.193, 5.843], [10.11, 10.322, 6.045], [11.007, 0.206, 3.774], [1.281, 8.855, 4.408], [8.073, 10.828, 4.595]]}}, "run_times": ["melt and quench on the learned potential PET-MAD-S 1.6 (with VASP's single points, to correct its pressure), 6 runs (98 to 101 atoms): 4,724 to 7,568 s each on 4 vCPUs (AMD EPYC, Intel Xeon).", "r²SCAN+rVV10 relaxation in VASP, 6 runs (98 to 101 atoms): 354 to 3,062 s each on 16 vCPUs (AMD EPYC, Intel Xeon).", "r²SCAN response to a field in VASP, 4 runs (98 to 101 atoms): 3,408 to 4,770 s each on 16 vCPUs (AMD EPYC).", "r²SCAN+rVV10 force constants in VASP, 4 runs (98 to 101 atoms): 729 to 1,323 s each on 16 vCPUs (AMD EPYC, Intel Xeon).", "r²SCAN+rVV10 elastic constants in VASP, 6 runs (98 to 101 atoms): 1,175 to 3,932 s each on 16 vCPUs (AMD EPYC, Intel Xeon).", "HSE06 levels in VASP, 4 runs (98 to 101 atoms): 340 to 676 s each on 16 vCPUs (AMD EPYC, Intel Xeon).", "r²SCAN optical spectrum in VASP, 4 runs (98 to 101 atoms): 776 to 1,699 s each on 16 vCPUs (AMD EPYC, Intel Xeon)."]}